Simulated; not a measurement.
{"formula": "SrWO4", "space_group": "I4_1/a", "property": "the optical frequencies, with the atoms that move in each", "method": {"name": "lattice dynamics at Γ, starting from the crystal as relaxed in r²SCAN0", "program": "our DFT code", "run_in": "r²SCAN0", "as_run": ["Our DFT code calculated the vibrations at Γ by perturbation theory in r²SCAN0, for the relaxed crystal. The force constants come from a coarser k-mesh than usual, and are corrected by the change that r²SCAN shows between the two."], "in_general": "The harmonic frequencies at the zone centre of the primitive cell are calculated in the ground state's own method and magnetic order, for a metal or an insulator. They leave out the longitudinal shift, anharmonicity and the rest of the zone, so they can't show that a crystal is stable. Against 15 or more crystals' measurements, r²SCAN's and HSE06's highest frequency was typically 2 or 3% off, more if soft. Our DFT code gives the force constants, or VASP the forces on displaced atoms, from which our own scripts take them. The scripts impose the crystal's symmetry and the acoustic sum rule, and find the modes."}, "notes": ["Our DFT code calculated the vibrations at Γ by perturbation theory in r²SCAN0, for the relaxed crystal. The force constants come from a coarser k-mesh than usual, and are corrected by the change that r²SCAN shows between the two."], "values": {"lowest_optical_vibration_at_Γ_in_cm⁻¹": 77, "highest_vibration_at_Γ_without_the_longitudinal_shift_in_cm⁻¹": 975}, "structure": {"origin_choice": 2, "cell": {"a": 5.411, "c": 11.87}, "sites": [["Sr", "4a", 0, 0.25, 0.125], ["W", "4b", 0, 0.25, 0.625], ["O", "16f", 0.1406, 0.016, 0.7074]], "relaxed_in": "r²SCAN0", "starting_structure": "a calculated one from the Materials Project"}, "notes_on_the_results": {"notes": ["Optical vibrations at Γ in cm⁻¹, each with the element that has the largest share of its kinetic energy: 77 (79% W), 106 (×2, 68% W), 136 (×2, 83% Sr), 138 (×2, 74% O), 145 (71% Sr), 156 (×2, 49% Sr), 167 (93% Sr), 201 (100% O), 247 (×2, 93% O), 249 (100% O), 261 (90% O), 316 (×2, 90% O), 344 (99% O), 347 (100% O), 390 (96% O), 393 (×2, 95% O), 423 (98% O), 426 (100% O), 823 (90% O), 825 (×2, 88% O), 832 (×2, 88% O), 867 (87% O), 972 (100% O), 975 (100% O). In a polar crystal these are the transverse frequencies.", "Each element's frequency in cm⁻¹, if one of its atoms moved in every primitive cell, all in step, with the other atoms held, as a root mean square over sites and directions: Sr 140, W 314 and O 544. The root mean square of all the frequencies at Γ, with the three acoustic ones as zero, is 466 cm⁻¹."]}, "run_times": {"this_calculation": ["Our DFT code, r²SCAN0 DFPT Γ-point phonons with their ground state (12 atoms, 32 k-points): 15 min on 16 vCPUs (Intel Xeon).", "Our DFT code, r²SCAN DFPT Γ-point phonons with their ground state, 2 runs (12 atoms): 15 s (32 k-points) and 26 s (75 k-points) on 16 vCPUs (Intel Xeon).", "Together these used 4.3 vCPU-hours."]}}